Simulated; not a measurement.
{"formula": "Ti3IrAl2C", "space_group": "Fd-3m", "property": "optical response and colour of a metal", "method": {"name": "r²SCAN", "program": "dft", "known_error": "In our tests on 21 metals, its reflectance near 633 nm missed the measured one by 4 percentage points in the median, but by 19 to 28 in copper, TiN and AuAl₂, and in an earlier test by 38 in VN."}, "notes": ["The spectrum is that of independent particles, without local fields or spin–orbit coupling. The free electrons' damping isn't calculated, but taken as 0.1 eV. The transitions between bands are smeared by 0.1 eV, and their lifetimes, which would smooth peaks and dips, are left out.", "A reflectance is a flat surface's at normal incidence, and the colour is that of its mirror reflection in daylight. They and ε are means over polarisations. The film is free-standing and has that mean ε, and the sunlight is AM1.5G. The sphere is far smaller than the wavelength, and a value for a range is a mean over photon energy.", "The lowest plasmon is taken as the first energy at which ε₁ rises through zero with an ε₂ under 2, or under 5 if that zero is sharp. The strongest peak of energy loss can lie far higher. Over 8 eV ε₁ often grazes zero, so the plasmon can be many eV wide, and another zero could have counted. Its energy hasn't been tested against measurement."], "structure": {"origin_choice": 2, "cell": {"a": 11.563}, "sites": [["Ti", "48f", 0.4377, 0.125, 0.125], ["Ir", "16c", 0, 0, 0], ["Al", "32e", 0.21, 0.21, 0.21], ["C", "16d", 0.5, 0.5, 0.5]], "relaxed_in": "r²SCAN", "starting_structure": "a guess, made by putting other elements into another crystal's structure, and relaxing or resizing it with learned potentials"}, "values": {"unscreened_plasma_energy_of_free_electrons_eV": 1.58, "lowest_plasmon_eV": 19.04, "interband_onset_eV": null, "reflectance_percent": {"450 nm": 46, "550 nm": 48, "633 nm": 49, "650 nm": 49}, "permittivity_at_633_nm": {"ε1": 2.4, "ε2": 18}, "interband_ε2": {"0.5 eV": 114, "0.75 eV": 52, "1 eV": 34, "1.25 eV": 25, "1.5 eV": 20, "2 eV": 17, "3 eV": 13, "5 eV": 9.5}, "colour_CIELAB": {"L*": 75, "a*": 0, "b*": 2, "C*": 2}, "sunlight_absorbed_by_an_opaque_piece_percent": 45, "daylight_through_a_10_nm_film_percent": 27, "absorption_of_a_small_sphere_in_water_um2_per_um3": {"400 to 700 nm": 15, "700 to 1350 nm": 6.3}, "mean_interband_ε2_from_800_to_2500_nm": 42}, "ground_state": {"method": "r²SCAN", "program": "dft", "energy_above_hull_meV_per_atom": 0, "magnetic_order": "none"}, "notes_on_the_results": {"notes": ["The mean ε₁ first rises through zero at 1.60 eV, but with an ε₂ of 18 that is too damped to count as a plasmon. The lowest zero that is sharp, or has little loss, is the plasmon at 19.04 eV.", "Up to 8 eV, the mean ε₂ of the transitions between bands has a local peak of 11 at 5.4 eV. It is already over 1 at 0.3 eV, the lowest energy that is looked at, so no onset is given. A clear window, in which it stays under 1 just above the plasmon, is looked for only where the plasmon lies under 5 eV.", "The absorption of a small sphere of it in water has no strong, clear peak between 0.5 and 5 eV, but rises to 43 μm² per μm³ by 5 eV. The sphere's plasmon needs ε₁ near −3.5 and a small ε₂.", "The remaining notes are on the crystal's structure and ground state.", "Spin–orbit coupling takes the ground state's density of states at the Fermi level from 0.57 to 0.69 per eV per atom."]}, "run_times": {"this_property": ["r²SCAN single point with independent-particle optics (28 atoms, 6×6×6 k-mesh, 326 bands, k·p interpolation between the k-points): 2.4 min on 4 vCPUs (Intel Xeon)."]}}